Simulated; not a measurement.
{"material": "ZrSSe (Se–Zr–S from the bottom) on PtSe₂, antiparallel", "series": ["One layer on PtSe₂, antiparallel, on a common lattice: the upper layer changes", "ZrSSe (Se–Zr–S from the bottom) on one layer, antiparallel, on a common lattice: the lower layer changes"], "method": "Plane-wave PAW DFT in VASP, with static nuclei and a dipole correction, for a free-standing stack. It's relaxed in r²SCAN+rVV10 at 400 eV and 12×12 k-points, and again in each of rev-vdW-DF2, optB86b-vdW and LDA, on that method's own lattice. The layers are strained to one lattice, at which their tensions cancel, so there is no moiré. HSE06-D3(BJ) gives single points on the r²SCAN+rVV10 structures, at 350 eV and 9×9 k-points. Levels are generalised Kohn–Sham ones, on the mesh and the lines of symmetry, or for HSE06 on its mesh and at the main method's edges and valleys. Spin–orbit coupling is left out unless it's named, and starts with spin were tried in r²SCAN+rVV10. Each layer's type of structure is assumed, and it may never have been made in that form. The whole upper layer is shifted along the cell's long diagonal, and at each shift only its mean place in the plane is held. Each stacking keeps its symmetry, which in the hollows is threefold. Barriers and stresses are read from a Fourier series through those energies and slopes. Real bilayers switch by moving their walls, so the barrier gives no coercive field. The FFT grids are set by hand, so that compared runs share them, and VASP warns wherever one is under its accurate size.", "definitions": "In the eclipsed stacking the facing anions lie over each other, and the hollow ones are a third and two thirds of the cell's long diagonal from it. A stacking's letters are its planes' sites from the bottom, with capitals for the anions and a space between layers. Two layers are parallel if the sites run the same way from the first plane of each to its second. The binding energy is against the layers alone on the same lattice, per area of one interface, and a spacing is between the facing planes of atoms. The potential's step is the electrostatic potential in the vacuum above less that below, and so is positive where the dipole points up. An electron's vacuum level is that much higher below than above. The polarisation is the dipole per area, which is ε₀ times the step. The moved electrons are those that cross the middle of a gap as the layers are put together.", "known_errors": ["Against measurements, r²SCAN+rVV10's mean absolute error, as a share of their mean, is 16% for the steps of BN's and four dichalcogenides' parallel stacks of 2 to 6 layers (chiefly Wang et al., arXiv:2108.07659, and Cao et al., arXiv:2407.20303; 14 values, mostly too low; 18% in changes between like cases, with 13 of 16 the right way; mark met); 2.8% for a BN bilayer's steps up to 1.7 GPa (arXiv:2609.30491; 5 values, mostly too high; 13% in changes between like cases, with 10 of 10 the right way; mark met); 6% for the splittings at K between the layers of WSe₂ (2 values; 36% in changes between like cases, with 1 of 1 the right way; mark met); 7% for bilayers' shear modes (10 values, mostly too low; 29% in changes between like cases, with 4 of 4 the right way; mark met); 6% for their breathing modes (7 values, mostly too low; 48% in changes between like cases, with 5 of 5 the right way; mark met); 51% for a shear wall's width in WS₂ (Weston et al., arXiv:1911.12664, who don't define it; 1 value, too high; mark missed); 0.3% for hexagonal layers' lattice constants, against their bulk crystals' (11 values, mostly too high; 2.2% in changes between like cases, with 53 of 53 the right way; mark met); 1.6% for the distances between layers' middles, against their bulk crystals' (13 values, mostly too high; 3.4% in changes between like cases, with 67 of 67 the right way; mark met). The marks are our own, and were set beforehand.", "Barriers and binding energies weren't checked against measurements. In an early sample of these bilayers, the bridge's energy differs from the RPA's by 6% (40 cases, and 30% at worst) in r²SCAN+rVV10, and by 77% (40 cases, mostly above, and 124% at worst) in HSE06-D3(BJ). Neither the RPA nor HSE06-D3(BJ) has its own spacings, on which that energy depends steeply.", "The LDA has no long-range dispersion. Its binding energies in an early sample of bilayers differ from r²SCAN+rVV10's by 34% (144 cases, mostly below, and 50% at worst).", "In an early sample, Quantum ESPRESSO differs from VASP by 7% (47 cases, mostly below, and at worst −9.9 against +1.9 mV) in the step, and 11% (56 cases, mostly below, and 18% at worst) in the bridge's energy. Each such percentage is the sum of the differences' sizes over the sum of the values'. A later case can differ by more than the sample's worst.", "A Janus layer's own step differs between the codes through Quantum ESPRESSO's potentials, which were made for PBE. In one MoSSe layer its step is 11% under VASP's with PseudoDojo's and 5% over with SG15's, while harder potentials move VASP's by under 2%.", "Band edges and gaps weren't checked against measurements. These methods' gaps, HSE06's included, are usually under a free layer's quasiparticle gap."], "doubts": ["Some of these results are doubtful; see the notes after them."], "layers_from_the_bottom": [{"layer": "PtSe₂", "structure": "octahedral (T)", "r²SCAN+rVV10": {"own_lattice_constant_A": 3.687, "strain_percent": 0.59, "size_of_its_own_step_V": 0.0}}, {"layer": "ZrSSe (Se–Zr–S from the bottom)", "structure": "octahedral (T)", "r²SCAN+rVV10": {"own_lattice_constant_A": 3.733, "strain_percent": -0.65, "size_of_its_own_step_V": 0.059}}], "symmetry": "The two hollow stackings aren't related by symmetry, so they can differ in energy, and their dipoles needn't be opposite.", "lattice_constant_A": {"r²SCAN+rVV10": 3.709, "rev-vdW-DF2": 3.713, "optB86b-vdW": 3.709, "LDA": 3.668}, "binding_energy_in_the_lower_hollow_meV_per_A2": {"r²SCAN+rVV10": 18.67, "LDA": 14.67}, "stackings": {"first hollow": {"sites": "AbC AcB", "spacing_A": {"r²SCAN+rVV10": 3.144, "rev-vdW-DF2": 3.024, "optB86b-vdW": 3.031, "LDA": 2.873}, "potential's_step_mV": {"r²SCAN+rVV10": 163.1, "rev-vdW-DF2": 163.5, "optB86b-vdW": 148.2, "LDA": 215.8, "HSE06-D3(BJ)": 169.7}, "upward_force_left_on_the_upper_layer_eV_per_A_per_cell": {"HSE06-D3(BJ)": -0.14}, "electrons_moved_up_1e12_per_cm2": {"r²SCAN+rVV10": [-3.11]}, "shear_mode_of_rigid_layers_per_cm": {"r²SCAN+rVV10": 13.4, "optB86b-vdW": 14.1, "LDA": 14.9}, "breathing_mode_of_rigid_layers_per_cm": {"r²SCAN+rVV10": 28.5, "rev-vdW-DF2": 29.4, "optB86b-vdW": 29.3, "LDA": 31.1}, "gap_eV": {"r²SCAN+rVV10": 0.593, "LDA": 0.105, "HSE06": 0.978}, "valence_and_conduction_edges_against_the_vacuum_above_eV": {"r²SCAN+rVV10": [-5.773, -5.18], "LDA": [-5.498, -5.393], "HSE06": [-5.983, -5.005]}, "their_places": {"r²SCAN+rVV10": ["0.24 of the way from Γ to K, with 83% and 17% on the layers from the bottom", "M, with 1% and 99% on the layers from the bottom"], "rev-vdW-DF2 with spin–orbit coupling": ["0.24 of the way from Γ to K, with 85% and 15% on the layers from the bottom", "M, with 1% and 99% on the layers from the bottom"], "HSE06": ["Γ, with 99% and 1% on the layers from the bottom", "M, with 1% and 99% on the layers from the bottom"]}}, "second hollow": {"sites": "AbC BaC", "energy_over_the_first_hollow_meV_per_cell": {"r²SCAN+rVV10": -16.36, "LDA": -24.13, "HSE06-D3(BJ)": -20.81}, "spacing_A": {"r²SCAN+rVV10": 3.086, "rev-vdW-DF2": 2.981, "optB86b-vdW": 2.986, "LDA": 2.831}, "potential's_step_mV": {"r²SCAN+rVV10": 24.5, "rev-vdW-DF2": 0.8, "optB86b-vdW": -12.0, "LDA": 8.4, "HSE06-D3(BJ)": 36.7}, "upward_force_left_on_the_upper_layer_eV_per_A_per_cell": {"HSE06-D3(BJ)": -0.146}, "electrons_moved_up_1e12_per_cm2": {"r²SCAN+rVV10": [0.77]}, "shear_mode_of_rigid_layers_per_cm": {"r²SCAN+rVV10": 16.5, "optB86b-vdW": 17.1, "LDA": 18.8}, "breathing_mode_of_rigid_layers_per_cm": {"r²SCAN+rVV10": 31.0, "rev-vdW-DF2": 32.3, "optB86b-vdW": 32.1, "LDA": 36.2}, "gap_eV": {"r²SCAN+rVV10": 0.68, "LDA": 0.24, "HSE06": 1.056}, "valence_and_conduction_edges_against_the_vacuum_above_eV": {"r²SCAN+rVV10": [-5.868, -5.187], "LDA": [-5.647, -5.407], "HSE06": [-6.068, -5.012]}, "their_places": {"r²SCAN+rVV10": ["0.21 of the way from Γ to K, with 81% and 19% on the layers from the bottom", "M, with 1% and 99% on the layers from the bottom"], "rev-vdW-DF2 with spin–orbit coupling": ["0.21 of the way from Γ to K, with 84% and 16% on the layers from the bottom", "M, with 1% and 99% on the layers from the bottom"], "HSE06": ["0.21 of the way from Γ to K, with 80% and 20% on the layers from the bottom", "M, with 1% and 99% on the layers from the bottom"]}}, "bridge": {"sites": "midway between the hollows", "energy_over_the_first_hollow_meV_per_cell": {"r²SCAN+rVV10": 7.82, "LDA": 6.57, "HSE06-D3(BJ)": 17.12}, "spacing_A": {"r²SCAN+rVV10": 3.217, "LDA": 2.965}, "potential's_step_mV": {"r²SCAN+rVV10": 49.1, "LDA": 34.5, "HSE06-D3(BJ)": 63.3}, "upward_force_left_on_the_upper_layer_eV_per_A_per_cell": {"HSE06-D3(BJ)": -0.136}}, "eclipsed": {"sites": "AbC CbA", "energy_over_the_first_hollow_meV_per_cell": {"r²SCAN+rVV10": 72.32, "LDA": 71.75, "HSE06-D3(BJ)": 131.67}, "spacing_A": {"r²SCAN+rVV10": 3.743, "rev-vdW-DF2": 3.641, "optB86b-vdW": 3.641, "LDA": 3.546}, "potential's_step_mV": {"r²SCAN+rVV10": -88.2, "rev-vdW-DF2": -144.6, "optB86b-vdW": -152.2, "LDA": -184.6, "HSE06-D3(BJ)": -61.3}, "upward_force_left_on_the_upper_layer_eV_per_A_per_cell": {"HSE06-D3(BJ)": -0.111}}}, "sliding_between_the_hollows": {"change_in_the_step_from_the_first_to_the_second_mV": {"r²SCAN+rVV10": -138.6, "rev-vdW-DF2": -162.7, "optB86b-vdW": -160.2, "LDA": -207.4, "HSE06-D3(BJ)": -133.0}, "half_the_change_in_polarisation_pC_per_m": {"r²SCAN+rVV10": 0.613, "rev-vdW-DF2": 0.72, "optB86b-vdW": 0.709, "LDA": 0.918, "HSE06-D3(BJ)": 0.589}, "methods_agree_on_that_change's_sign": "yes", "methods_agree_on_the_lower_hollow": "yes", "barrier_from_the_lower_hollow_meV_per_cell": {"r²SCAN+rVV10": 25.21, "LDA": 32.92}, "barrier_from_the_lower_hollow_meV_per_A2": {"r²SCAN+rVV10": 2.117, "LDA": 2.825}, "barrier_from_the_higher_hollow_meV_per_cell": {"r²SCAN+rVV10": 8.86, "LDA": 8.79}, "largest_shear_stress_out_of_the_lower_hollow_MPa": {"r²SCAN+rVV10": 428.0, "LDA": 552.0}}, "r²SCAN+rVV10_along_the_long_diagonal": {"shift_from_the_eclipsed_stacking_A": [0.0, 1.071, 2.141, 2.677, 3.212, 3.747, 4.283, 5.353], "energy_meV_per_cell": [72.32, 43.64, 0.0, 6.37, 7.82, -4.48, -16.36, 40.57], "spacing_A": [3.743, 3.488, 3.144, 3.199, 3.217, 3.151, 3.086, 3.469], "potential's_step_mV": [-88.2, -23.7, 163.1, 112.1, 49.1, 21.2, 24.5, -51.4]}, "r²SCAN+rVV10_structure_in_the_second_hollow": {"cell_A": [[3.2119, -1.8544, 0.0], [3.2119, 1.8544, 0.0], [0.0, 0.0, 23.0]], "fractional_positions": {"Se": "0.0000 0.0000 0.3098; 0.6667 0.6667 0.4242; 0.3333 0.3333 0.5583", "Pt": "0.3333 0.3333 0.3671", "Zr": "0.0000 0.0000 0.6293", "S": "0.6667 0.6667 0.6902"}}, "notes_on_the_results": {"doubts": ["In rev-vdW-DF2 with spin–orbit coupling and LDA the gap in the first hollow is under 0.15 eV, or closed (bands that overlap can show as a negative gap, or as a small positive one). So small a gap is rough, since the k-mesh and the smearing can move it by a few hundredths of an eV or more."]}, "run_times": ["r²SCAN+rVV10 relaxation in VASP, 15 runs (3 to 6 atoms): 47 to 446 s each on 8 vCPUs (AMD EPYC, Intel Xeon).", "r²SCAN+rVV10 relaxation in VASP, 6 runs (6 atoms): 246 to 574 s each on 16 vCPUs (AMD EPYC, Intel Xeon).", "r²SCAN+rVV10 single point and bands in VASP, 2 runs (6 atoms): 102 to 109 s each on 16 vCPUs (AMD EPYC).", "r²SCAN+rVV10 single points in VASP, 2 runs (6 atoms): 470 to 605 s each on 8 vCPUs (AMD EPYC, Intel Xeon).", "rev-vdW-DF2 relaxation in VASP, 18 runs (3 to 6 atoms): 19 to 629 s each on 8 vCPUs (AMD EPYC, Intel Xeon).", "rev-vdW-DF2 single point and bands in VASP, 2 runs (6 atoms): 108 to 217 s each on 8 vCPUs (AMD EPYC).", "rev-vdW-DF2 single point and bands with spin–orbit coupling in VASP, 2 runs (6 atoms): 502 to 563 s each on 16 vCPUs (AMD EPYC).", "rev-vdW-DF2 single points in VASP, 2 runs (6 atoms): 281 to 300 s each on 8 vCPUs (AMD EPYC).", "optB86b-vdW relaxation in VASP, 18 runs (3 to 6 atoms): 28 to 822 s each on 8 vCPUs (AMD EPYC, Intel Xeon).", "optB86b-vdW single point and bands in VASP, 2 runs (6 atoms): 129 to 203 s each on 8 vCPUs (AMD EPYC).", "optB86b-vdW single points in VASP, 2 runs (6 atoms): 288 to 307 s each on 8 vCPUs (AMD EPYC).", "LDA relaxation in VASP, 18 runs (3 to 6 atoms): 21 to 1,133 s each on 8 vCPUs (AMD EPYC, Intel Xeon).", "LDA single point and bands in VASP, 2 runs (6 atoms): 99 to 143 s each on 8 vCPUs (AMD EPYC).", "LDA single points in VASP, 2 runs (6 atoms): 249 to 258 s each on 8 vCPUs (AMD EPYC).", "HSE06-D3(BJ) single point in VASP, 4 runs (6 atoms): 621 to 1,627 s each on 32 vCPUs (AMD EPYC, Intel Xeon).", "r²SCAN+rVV10 single points with spin in VASP, 2 runs (6 atoms): 497 to 549 s each on 8 vCPUs (AMD EPYC).", "r²SCAN+rVV10 single points of the layers, together and alone, in VASP, 2 runs (6 atoms): 194 to 236 s each on 8 vCPUs (AMD EPYC)."]}